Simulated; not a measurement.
{"series": "A molecule breaks one of a surface atom's bonds (the etchant: HF; the proton's relay: NH₃; the surface: amorphous Si₂N₂O with 1.7 NH₂, 3.4 OH and 3.4 NH per nm²; the site: 2; the bond: to *O (a back bond); the atom's bonds to the solid: 3)", "what_changes": "the atom's end groups", "about": "These values are gathered from the members' own records, and the series may have further members that aren't given here. A pair of members is compared in the methods that have both. The methods disagree on it if two put it in opposite orders, each by more than any stated margin, and it's otherwise too close to tell if one is within that margin. Signs are counted likewise. A percentage is null where the mean size is within the margin. Agreement between methods doesn't show that they're right.", "quantities": [{"quantity": "the adsorption energy, in eV", "methods_and_checks": ["Plane-wave PAW DFT on slabs in VASP 6.6.1, with no zero-point terms. A learned potential proposed the structures, r²SCAN+rVV10 converged them, and any other method is a single point on those. Where 17 saddles from the same search were set against experiments, mostly for small molecules on silicon and metals, r²SCAN+rVV10's energy from the gas was off by 0.38 eV on average (70% of their mean size), and too low in 16. Against seven measured activation energies of eliminations from silanes, halodisilanes and germanes in the gas, r²SCAN+rVV10 with zero-point terms was off by 0.18 eV on average (8%), and missed our mark on the changes between like reactions (0.28 eV off, or about 100% of their mean size). On those molecules ωB97M-V (7%) and CCSD(T) (5%) met our marks. The highest step of one atom's removal didn't predict the measured activation energies of eight whole etches of Si and SiO₂, and missed our mark. Three of those, all by halogens or their atoms, had a stage for which no path to a stable product was found, and the other five were off by 0.8 eV on average (about 80%). These checks, and any counts of repeated searches, are from calculations in our DFT code, another code. The quickest 26 of 28 steps that were searched afresh in both codes had the same sort of outcome, though in one a search found only a part of the path. Their r²SCAN+rVV10 barriers and other energies differed by a mean 0.018 eV (under 2%), and by at most 0.05 eV but for two reaction energies (0.13 and 0.28 eV), whose searches probably found different products. The other 2 weren't compared. RPBE has no dispersion term, so can put a state that dispersion binds, as it does a large adsorbed molecule, far too high. The methods' agreement is therefore also counted without it."], "members": [{"member": "(NH₂)", "note": "Its own record lists a doubt. Its path starts with one bond already parted, for which no saddle was located. In its adsorbed complex a proton is shared or has passed to a base.", "r²SCAN+rVV10": -1.86, "HSE06-D3(BJ)": -1.74, "rev-vdW-DF2": -1.79, "RPBE": -0.97}, {"member": "F", "note": "Its own record lists a doubt. Its path starts with one bond already parted, for which no saddle was located. In its adsorbed complex a proton is shared or has passed to a base.", "r²SCAN+rVV10": -1.73, "HSE06-D3(BJ)": -1.62, "rev-vdW-DF2": -1.66, "RPBE": -0.89}], "agreement": {"margin": 0.03, "all methods but RPBE": {"on_each_member's_sign": {"agree": 2, "disagree": 0}, "on_each_pair's_order": {"agree": 1, "disagree": 0}}, "all methods": {"on_each_member's_sign": {"agree": 2, "disagree": 0}, "on_each_pair's_order": {"agree": 1, "disagree": 0}}, "HSE06-D3(BJ) against r²SCAN+rVV10": {"on_each_member's_sign": {"agree": 2, "disagree": 0}, "on_each_pair's_order": {"agree": 1, "disagree": 0}, "mean_difference": 0.115, "mean_absolute_difference_as_percent_of_the_mean_size": 6.4, "mean_absolute_difference_in_changes_between_members_as_percent_of_their_mean_size": 7.7}, "rev-vdW-DF2 against r²SCAN+rVV10": {"on_each_member's_sign": {"agree": 2, "disagree": 0}, "on_each_pair's_order": {"agree": 1, "disagree": 0}, "mean_difference": 0.07, "mean_absolute_difference_as_percent_of_the_mean_size": 3.9, "mean_absolute_difference_in_changes_between_members_as_percent_of_their_mean_size": 0.0}, "RPBE against r²SCAN+rVV10": {"on_each_member's_sign": {"agree": 2, "disagree": 0}, "on_each_pair's_order": {"agree": 1, "disagree": 0}, "mean_difference": 0.865, "mean_absolute_difference_as_percent_of_the_mean_size": 48.2, "mean_absolute_difference_in_changes_between_members_as_percent_of_their_mean_size": 38.5}}}, {"quantity": "the reaction energy, in eV", "methods_and_checks": ["Plane-wave PAW DFT on slabs in VASP 6.6.1, with no zero-point terms. A learned potential proposed the structures, r²SCAN+rVV10 converged them, and any other method is a single point on those. Where 17 saddles from the same search were set against experiments, mostly for small molecules on silicon and metals, r²SCAN+rVV10's energy from the gas was off by 0.38 eV on average (70% of their mean size), and too low in 16. Against seven measured activation energies of eliminations from silanes, halodisilanes and germanes in the gas, r²SCAN+rVV10 with zero-point terms was off by 0.18 eV on average (8%), and missed our mark on the changes between like reactions (0.28 eV off, or about 100% of their mean size). On those molecules ωB97M-V (7%) and CCSD(T) (5%) met our marks. The highest step of one atom's removal didn't predict the measured activation energies of eight whole etches of Si and SiO₂, and missed our mark. Three of those, all by halogens or their atoms, had a stage for which no path to a stable product was found, and the other five were off by 0.8 eV on average (about 80%). These checks, and any counts of repeated searches, are from calculations in our DFT code, another code. The quickest 26 of 28 steps that were searched afresh in both codes had the same sort of outcome, though in one a search found only a part of the path. Their r²SCAN+rVV10 barriers and other energies differed by a mean 0.018 eV (under 2%), and by at most 0.05 eV but for two reaction energies (0.13 and 0.28 eV), whose searches probably found different products. The other 2 weren't compared. RPBE has no dispersion term, so can put a state that dispersion binds, as it does a large adsorbed molecule, far too high. The methods' agreement is therefore also counted without it."], "members": [{"member": "(NH₂)", "note": "Its own record lists a doubt. In its adsorbed complex a proton is shared or has passed to a base. It's to the lowest product found, which is at another bond or site than the path. The path's own is -0.36 eV in r²SCAN+rVV10.", "r²SCAN+rVV10": -0.65, "HSE06-D3(BJ)": -0.61, "rev-vdW-DF2": -0.49, "RPBE": -0.09}, {"member": "F", "note": "Its own record lists a doubt. In its adsorbed complex a proton is shared or has passed to a base.", "r²SCAN+rVV10": -0.48, "HSE06-D3(BJ)": -0.32, "rev-vdW-DF2": -0.38, "RPBE": 0.0}], "agreement": {"margin": 0.03, "all methods but RPBE": {"on_each_member's_sign": {"agree": 2, "disagree": 0}, "on_each_pair's_order": {"agree": 1, "disagree": 0}}, "all methods": {"on_each_member's_sign": {"agree": 1, "disagree": 0, "too_close_to_tell": 1}, "on_each_pair's_order": {"agree": 1, "disagree": 0}}, "HSE06-D3(BJ) against r²SCAN+rVV10": {"on_each_member's_sign": {"agree": 2, "disagree": 0}, "on_each_pair's_order": {"agree": 1, "disagree": 0}, "mean_difference": 0.1, "mean_absolute_difference_as_percent_of_the_mean_size": 17.7, "mean_absolute_difference_in_changes_between_members_as_percent_of_their_mean_size": 70.6}, "rev-vdW-DF2 against r²SCAN+rVV10": {"on_each_member's_sign": {"agree": 2, "disagree": 0}, "on_each_pair's_order": {"agree": 1, "disagree": 0}, "mean_difference": 0.13, "mean_absolute_difference_as_percent_of_the_mean_size": 23.0, "mean_absolute_difference_in_changes_between_members_as_percent_of_their_mean_size": 35.3}, "RPBE against r²SCAN+rVV10": {"on_each_member's_sign": {"agree": 1, "disagree": 0, "too_close_to_tell": 1}, "on_each_pair's_order": {"agree": 1, "disagree": 0}, "mean_difference": 0.52, "mean_absolute_difference_as_percent_of_the_mean_size": 92.0, "mean_absolute_difference_in_changes_between_members_as_percent_of_their_mean_size": 47.1}}}]}